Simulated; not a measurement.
{"formula": "SrLaAsSe", "space_group": "R3m", "property": "point defect", "of": {"defect": "La on Sr's site"}, "method": {"name": "HSE06 supercell at one k-point, with the atoms held where r²SCAN+rVV10 left them after a search in PBEsol, and corrected for its size", "program": "VASP 6.6.1, with our DFT code for the band gap and the permittivities, and pydefect 0.10.1 for the correction"}, "notes": ["Charges from +1 to −1 were calculated, in a supercell of 48 atoms whose images lie 11.7 Å apart. There, at one mean-value k-point, away from Γ, VASP relaxed ten defect structures with PBEsol, and then, with r²SCAN+rVV10, the best at each charge that the defect held. A relaxation stops, often at its first step in the second functional, once it is predicted to gain under 4 meV more in the first or 8 meV in the second, and that gain is counted. One that runs out of steps may have up to 50 meV left. The size correction (after Kumagai and Oba) uses a static permittivity of 14.8 to 19.6 by axis.", "Only the nearest neighbours are listed, so longer bonds may be left out.", "A shallow level's depth isn't the hybrid's own, since the model takes its mass and permittivity from the study in r²SCAN.", "The remaining notes are on the crystal's structure and ground state.", "The gap in r²SCAN+rVV10 is typically 20 to 30% too narrow, by our tests."], "caution": "Some of these results are doubtful; see the notes after them.", "structure": {"cell": {"a": 4.402, "c": 21.583}, "sites": [["Sr", "3a", 0, 0, 0], ["La", "3a", 0, 0, 0.4933], ["As", "3a", 0, 0, 0.753], ["Se", "3a", 0, 0, 0.2456]], "relaxed_in": "r²SCAN+rVV10", "starting_structure": "a calculated one from the Alexandria database"}, "values": {"host_band_gap_eV": 1.36, "stable_charges": [1, 0], "transition_levels": [{"charges": "+1/0", "above_valence_band_eV": 1.35, "below_conduction_band_eV": 0.02, "kind": "shallow donor"}]}, "ground_state": {"method": "r²SCAN+rVV10", "program": "our DFT code", "energy_above_hull_meV_per_atom": 65, "magnetic_order": "none"}, "notes_on_the_results": {"notes": ["VASP then ran HSE06 on two of the defect's structures and on the perfect cell, with the atoms held. Those are the states that were stable in r²SCAN or might become so, with any other spin that lay lowest in PBEsol but that neither of the two could hold, and the hybrid hasn't tested any other charge. The valence-band top is the perfect cell's highest level, moved by r²SCAN's step from its k-point to the true top, and the gap of 1.4 eV is HSE06's by our DFT code.", "As the Fermi level rises through the gap, the defect's charge goes from +1 to 0. (+1/0) is shallow: no deeper state of its electron was found, and a hydrogen-like model with a calculated band mass of 0.36 free-electron masses binds it by roughly 0.016 eV. No negative state was found to be stable in the gap.", "Counting from the valence-band top, the study from r²SCAN+rVV10's energies, in the same gap, has (+1/0) shallow, about 0.016 eV from the conduction-band bottom by a hydrogen-like model.", "At a charge of +1, it has 3 As at 3.04 Å and 3 Se at 3.15 Å, where Sr had 3 As at 3.15 Å and 3 Se at 3.17 Å.", "In HSE06 some of the charge is in a band at a charge of 0, so that state is left out.", "Where La has a partly filled d or f shell, its levels are less sure, since its structures and spins come from semilocal functionals, and a hybrid too can misplace such a shell. Much of the conduction-band bottom lies on La, whose 4f levels r²SCAN+rVV10 misplaces, so the defect's levels are less sure than usual. At a charge of −1 the extra electrons spread widely from each of the search's usual starting structures that settled in PBEsol, whose conduction band lies too low. So four distorted starting structures were relaxed again at a k-point where that band lies 0.27 eV higher. None gave a settled structure with those electrons localised in the gap. A DX centre isn't ruled out.", "These further numbers aren't settled. A state at a charge of 0 isn't counted, since some of the charge is in a band. If it is counted, then by HSE06's own states, at +1 and 0, (+1/0) lies 0.24 eV inside the conduction band. The energy of so spread an electron depends on the cell. At its one k-point, the perfect crystal's lowest empty level lies 0.52 eV above the conduction-band bottom, and the electron gains up to 0.09 eV by exchange with itself."], "on_the_method": {"known_error": "This sort of defect wasn't checked systematically, but donors' levels deeper than 0.1 eV were 0.3 eV from measured ones on average, and anion vacancies' 0.5 eV."}}, "run_times": {"this_property": ["Our DFT code, r²SCAN single point, 2 runs (4 atoms): 5 s (108 k-points) and 9 s (338 k-points) on 4 vCPUs (AMD EPYC).", "Our DFT code, r²SCAN single point with band energies, 3 runs (4 atoms): from 5 s (108 k-points, bands at 8 k-points) to 11 s (108 k-points, bands at 69 k-points) on 4 vCPUs (AMD EPYC), summing to 24 s.", "Our DFT code, HSE06 single point (4 atoms, 108 k-points): 16 s on 16 vCPUs (AMD EPYC).", "Our DFT code, r²SCAN DFPT Γ-point phonons, permittivity and Born charges with their ground state (4 atoms, 196 k-points, further k-points of its own for the field's response): 23 s on 16 vCPUs (AMD EPYC).", "pydefect, finite-size charge corrections, 10 runs: 2 to 3 s each on 4 vCPUs (AMD EPYC), summing to 29 s.", "Its runs, timed or not, include those on the perfect crystal, and the semilocal search for the defect's structures."]}}